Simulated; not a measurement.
{"formula": "PHF2", "space_group": "P2_12_12_1", "property": "band gap", "method": {"name": "HSE06, without phonons or spin–orbit coupling, but for the values that name the coupling", "program": "dft", "known_error": "In our tests on crystals of molecules or rare-gas atoms, HSE06's gap was 2 to 4.6 eV narrower than our G₀W₀'s and 3.8 narrower than one measured band gap, though 0.3 above one edge of absorption."}, "notes": ["HSE06's band edges were sought on its k-mesh, at points where the ground state's bands lie at or near their edges, and where its own levels pointed to a narrower gap. So a place that symmetry doesn't fix is usually taken from those bands, and is only rough.", "Coordinates of k are in the reciprocal axes of the conventional cell."], "values": {"band_gap_eV": 4.31, "gap_type": "indirect", "valence_top_at": "near k = (0, 0.3, 0)", "conduction_bottom_at": "zone-boundary point k = (0, 0.5, 0.5)", "least_direct_gap_eV": 4.34, "least_direct_gap_at": "near k = (0, 0.35, 0)", "band_gap_with_spin_orbit_eV": 4.31}, "structure": {"cell": {"a": 4.283, "b": 6.121, "c": 7.535}, "sites": [["P", "4a", 0.2134, 0.1007, 0.0725], ["H", "4a", 0.0052, 0.9485, -0.0053], ["F", "4a", 0.0438, 0.0767, 0.6484], ["F", "4a", 0.0328, 0.1343, 0.256]], "relaxed_in": "r²SCAN+rVV10", "starting_structure": "a calculated one from the Materials Project"}, "ground_state": {"method": "r²SCAN+rVV10", "program": "dft", "energy_above_hull_meV_per_atom": 186, "band_gap_eV": 3.37, "magnetic_order": "none"}, "notes_on_the_results": {"notes": ["Spin–orbit coupling doesn't change the gap in r²SCAN on this structure, and so is taken not to change HSE06's."]}, "run_times": {"this_property": ["HSE06 single point with band energies (16 atoms, 45 k-points, bands at 6 k-points): 20 s on 16 vCPUs (Intel Xeon).", "r²SCAN single point, 2 runs (16 atoms): 11 s (54 k-points) and 14 s (200 k-points) on 4 vCPUs (Intel Xeon).", "r²SCAN single point with band energies (16 atoms, 54 k-points, bands at 87 k-points): 6 s on 16 vCPUs (Intel Xeon).", "r²SCAN single point with band energies, 2 runs (16 atoms, 54 k-points): 9 s (bands at 7 k-points) and 10 s (bands at 28 k-points) on 4 vCPUs (Intel Xeon).", "r²SCAN+SOC single point with band energies (16 atoms, 54 k-points, with a search for the band edges over many further k-points): 51 s on 16 vCPUs (Intel Xeon).", "Together these used 23 vCPU-minutes.", "Of these, the runs added for a study of the band edges with spin–orbit coupling (methods run: r²SCAN, r²SCAN+SOC) used 18 vCPU-minutes.", "A calculation may also rest on runs that weren't added for it."]}}